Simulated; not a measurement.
{"formula": "Ag3TeS3Br", "space_group": "R3m", "property": "band gap", "method": {"name": "HSE06, without phonons or spin–orbit coupling, but for the values that name the coupling", "program": "dft", "known_error": "In our tests on 80 compounds of Cu or Ag, HSE06 missed the measured gap by 0.35 eV on average, and was usually too narrow."}, "notes": ["The change that spin–orbit coupling makes to the gap is from HSE06 made self-consistent with it.", "Coordinates of k are in the reciprocal axes of the conventional cell."], "structure": {"cell": {"a": 7.854, "c": 11.275}, "sites": [["Ag", "9b", 0.1294, 0.8706, 0], ["Te", "3a", 0, 0, 0.6685], ["S", "9b", 0.1513, 0.8487, 0.7754], ["Br", "3a", 0, 0, 0.3316]], "relaxed_in": "r²SCAN+rVV10", "starting_structure": "a calculated one, made by putting other elements into a structure from the Materials Project or the Crystallography Open Database and relaxing it with the learned potential PET-OMat"}, "values": {"band_gap_eV": 2.14, "gap_type": "indirect", "valence_top_at": "zone-boundary point k = (0, 0, 1.5)", "conduction_bottom_at": "Γ", "least_direct_gap_eV": 2.24, "least_direct_gap_at": "Γ", "band_gap_with_spin_orbit_eV": 2.1, "least_direct_gap_with_spin_orbit_eV": 2.15}, "ground_state": {"method": "r²SCAN+rVV10", "program": "dft", "energy_above_hull_meV_per_atom": 5, "band_gap_eV": 1.46, "band_gap_with_spin_orbit_eV": 1.41, "magnetic_order": "none"}, "run_times": {"this_property": ["HSE06 single point with band energies, 2 runs (8 atoms): 14 s (3×3×3 k-mesh, bands at 1 k-point) and 66 s (80 k-points, bands at 2 k-points) on 16 vCPUs (Intel Xeon).", "HSE06+SOC single point with band energies (8 atoms, 3×3×3 k-mesh, bands at 1 k-point): 2.1 min on 16 vCPUs (Intel Xeon).", "Together these used 55 vCPU-minutes."]}}